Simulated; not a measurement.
{"formula": "LiLaSbH", "space_group": "P4/nmm", "property": "electric field gradients and quadrupole couplings", "method": {"name": "r²SCAN", "program": "dft", "known_error": "In our tests on 74 crystals, 83 quadrupole couplings of various elements lay typically 10% from the measured ones, and within 25% four times in five, though small ones can be far off."}, "notes": ["The gradients are for atoms at rest. Vzz is the tensor's principal value of largest size. A coupling is the size of eQVzz/h, for the isotope's tabulated quadrupole moment Q (Stone, IAEA, INDC(NDS)-0833, 2021).", "Spin–orbit coupling is left out, which can move the gradients at and beside Sb. In our tests it moved some heavy elements' by next to nothing, and Bi's in Bi₂Se₃ by over half.", "Our tests had no ²H."], "caution": "The crystal's structure or ground state is in some doubt; see the notes after the results.", "values": {"sites": {"Li": {"Vzz_1e21_V_per_m2": -0.037, "asymmetry": 0.0, "isotope": "7Li", "quadrupole_coupling_size_MHz": 0.036, "highest_NQR_line_MHz": 0.018}, "La": {"Vzz_1e21_V_per_m2": 7.72, "asymmetry": 0.0, "isotope": "139La", "quadrupole_coupling_size_MHz": 38.4, "highest_NQR_line_MHz": 8.24}, "Sb": {"Vzz_1e21_V_per_m2": 5.79, "asymmetry": 0.0, "Vzz_axis": "along c", "isotope": "121Sb", "quadrupole_coupling_size_MHz": 76.0, "highest_NQR_line_MHz": 22.8}, "H": {"Vzz_1e21_V_per_m2": -0.148, "asymmetry": 0.0, "isotope": "2H", "quadrupole_coupling_size_MHz": 0.01, "highest_NQR_line_MHz": 0.008}}}, "structure": {"origin_choice": 2, "cell": {"a": 4.385, "c": 8.389}, "sites": [["Li", "2a", 0.75, 0.25, 0], ["La", "2c", 0.25, 0.25, 0.3627], ["Sb", "2c", 0.25, 0.25, 0.7909], ["H", "2b", 0.75, 0.25, 0.5]], "relaxed_in": "r²SCAN", "starting_structure": "a calculated one from the Alexandria database"}, "ground_state": {"method": "r²SCAN", "program": "dft", "energy_above_hull_meV_per_atom": 21, "magnetic_order": "none"}, "notes_on_the_results": {"notes": ["By Löwdin's projections, Sb's p orbital along the axis of Vzz holds 1.39 electrons, and the two across it 1.41 each on average. These counts move charge from anions to cations, so they compare only between sites with like neighbours, and to about 0.03 electron. In our tests an imbalance of under 0.2 electron followed the gradient poorly.", "The remaining notes are on the crystal's structure and ground state.", "The crystal lies 21 meV per atom above another structure of this formula, one from our own calculations in space group P-6m2.", "In r²SCAN, a gap as narrow as this crystal's is often half the real one, or less."]}, "run_times": {"this_property": ["r²SCAN single point with electric field gradients (8 atoms, 216 k-points): 10 s on 4 vCPUs (Intel Xeon).", "r²SCAN single point (8 atoms, 216 k-points): 10 s on 4 vCPUs (Intel Xeon).", "Together these used 80 vCPU-seconds."]}}